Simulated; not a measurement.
{"formula": "Sr3Mg2In7", "space_group": "R-3m", "property": "relaxed structure and formation energy", "method": {"name": "r²SCAN", "program": "dft", "known_error": "On alloys and other crystals with few anions or none in our tests, it missed measured formation enthalpies by 0.05 eV per atom and volumes by 1.5% on average. Its competing phases and elements may have used any of our builds. Put on one zero, their energies agreed within 0.13 meV per atom in nine of ten, but about one magnetic run in fifty ended in another state."}, "notes": ["A learned potential took the relaxation's first steps, and DFT finished it. No distortion of lower symmetry was looked for, except any that an order of spins or orbitals brings, so the crystal may be unstable against one.", "The hull is built from a list of measured and predicted phases of these elements, in the same method. Most of those were relaxed by a learned potential and then loosely by DFT, which in a few left the potential's cell as it was.", "The states at the Fermi level are averaged over about 0.1 eV.", "A label such as Sr1 counts that element's sites, in the structure's order.", "The formation energy is relative to fcc Sr (ferromagnetic in r²SCAN, unlike the real metal; the moments lower that metal by about 8 meV per Sr atom), hcp Mg and tetragonal In.", "Our list of phases has no other structure of this formula, so none was compared."], "structure": {"cell": {"a": 6.313, "c": 29.103}, "sites": [["Sr", "3a", 0, 0, 0], ["Sr", "6c", 0, 0, 0.1415], ["Mg", "6c", 0, 0, 0.3356], ["In", "3b", 0, 0, 0.5], ["In", "18h", 0.1625, 0.8375, 0.2513]], "relaxed_in": "r²SCAN", "before_relaxation": {"source": "a calculated one from the Alexandria database", "space_group": "R-3m", "cell": {"a": 6.296, "c": 29.955}, "sites": [["Sr", "3a", 0, 0, 0], ["Sr", "6c", 0, 0, 0.1422], ["Mg", "6c", 0, 0, 0.3352], ["In", "3b", 0, 0, 0.5], ["In", "18h", 0.1635, 0.8365, 0.2516]]}}, "values": {"formation_energy_eV_per_atom": -0.424, "energy_above_hull_meV_per_atom": 75, "cohesive_energy_eV_per_atom": 2.56, "band_gap_eV": 0.0, "states_at_fermi_level_per_eV_per_atom": 0.4, "unenhanced_sommerfeld_coefficient_mJ_per_K2_per_mol_of_atoms": 0.95, "density_g_per_cm3": 5.53, "volume_Å3_per_atom": 27.9, "magnetic_order": "none", "dimensions_of_bonding": 3, "is_polar": false, "nearest_neighbours_Å": {"Mg–In": 2.98, "In–In": 3.08, "Sr–In": 3.6, "Sr–Mg": 3.65}, "neighbours": {"Sr1": "6 Mg at 3.65 Å, 12 In at 3.96 Å and 2 Sr at 4.12 Å", "Sr2": "12 In (6 at 3.60, 3 at 3.66 and 3 at 3.72 Å) and 4 Sr (3 at 3.93 and 1 at 4.12 Å)", "Mg": "6 In (3 at 2.98 and 3 at 3.03 Å), 3 Sr at 3.65 Å and 3 Mg at 3.65 Å", "In1": "6 In at 3.09 Å and 6 Sr at 3.72 Å [icosahedron]", "In2": "2 Mg at 2.98 and 3.03 Å, 5 In (2 at 3.08, 1 at 3.09 and 2 at 3.24 Å) and 5 Sr (2 at 3.60, 1 at 3.66 and 2 at 3.96 Å) [icosahedron]"}, "lowest_mixture_of_other_formulas": [{"formula": "SrIn2", "space_group": "P6_3/mmc", "share_of_atoms": 0.625, "formation_energy_eV_per_atom": -0.621, "structure_is_from": "the Materials Project"}, {"formula": "SrMgIn3", "space_group": "I-4m2", "share_of_atoms": 0.208, "formation_energy_eV_per_atom": -0.444, "structure_is_from": "the Materials Project"}, {"formula": "Mg3In", "space_group": "Pm-3m", "share_of_atoms": 0.167, "formation_energy_eV_per_atom": -0.111, "structure_is_from": "the Materials Project"}], "energy_above_that_mixture_meV_per_atom": 75}, "notes_on_the_results": {"notes": ["No moments survive from a start with parallel spins."]}, "run_times": {"relaxation_and_ground_state": ["The learned potential PET-MAD, first guess at the structure, which DFT may not use (12 atoms): 13 s on 4 vCPUs (AMD EPYC).", "r²SCAN single point, 4 runs (12 atoms): from 8 s (108 k-points, light settings) to 15 s (256 k-points) on 4 vCPUs (AMD EPYC), summing to 48 s.", "r²SCAN relaxation, 2 runs (12 atoms, 4 steps): 9 s (108 k-points) and 12 s (256 k-points) on 16 vCPUs (AMD EPYC).", "r²SCAN single point with band energies (12 atoms, 196 k-points, bands at 88 k-points): 13 s on 16 vCPUs (AMD EPYC).", "Together these used 13 vCPU-minutes."]}}